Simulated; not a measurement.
{"material": "amorphous SiO₂/largely crystalline HfO₂ with an oxide layer of 75% Tb and 25% Ti", "family": "dipole layers between amorphous silica and largely crystalline hafnia", "design": {"dopant": "Ti", "codopant": "Tb", "share": 75}, "added_cations_1e14_per_cm2": {"Tb": 5.44, "Ti": 1.81}, "method": "Learned potentials made this structure. NEP89 quenched the two films, and PET-MAD relaxed them, and then, with every mass set to 25 u, melted the middle of the stack at 5000 K, held it at 3200 K for 4.5 ps, cooled it to 1400 K in 9 ps and then to 100 K, and relaxed it. r²SCAN in our DFT code at 500 eV (PAW, Γ point, dipole correction) then relaxed it for up to 12 steps, towards 0.12 eV/Å. Atoms tagged 0 stayed where the potentials put them, and those tagged 2 moved as one body. The undoped stacks' and crystalline oxides' values were calculated beforehand in our DFT code, with the same PAW files. A threshold shift is the vacuum step of a blank, which is the same stack with a layer of HfO₂, less this stack's. The learned potential is poor for open 4f shells, so it melted Y in place of Tb, and only the DFT relaxation tells the two apart. There Tb is trivalent, with its 4f electrons held in the core, so their levels are left out of the gap.", "check_against_measurements": "This method missed its check: for six elements, differences between mean shifts were 0.32 V off, where 0.25 was allowed and predicting no change gives 0.44. That supports a large change's direction, and not its size. The other quantities are unchecked. No measured shift was compared for Tb. Measured with Ti alone, in other stacks: about +0.25 V for 1 nm of its oxide (Maeng et al., Applied Physics Letters 96, 082905, 2010).", "limits": "There is no silicon channel, gate metal or fixed charge, and the layer was put at the interface by hand. The potentials have no explicit long-range electrostatics. PET-MAD's energies favour large dipoles more than r²SCAN's do, so it probably exaggerates differences between layers. The slab's free faces can set its gap. The melt's height is fixed by an assumed volume for each oxide, which the added thickness mostly repeats.", "note": "This is one small glass. Its step scatters from glass to glass by 0.6 to 1.2 V, depending on the layer, so only the mean of many is a prediction. A state's shares are as our DFT code divides it among the atoms, and another division would give other shares.", "caution": "Some of these results are doubtful; see the notes after them.", "zero_of_the_shifts": "The blank only adds HfO₂ to HfO₂, which should shift nothing, yet its vacuum step lies 0.26 ± 0.05 V from that of the stack with no layer, for an unknown cause. So the zero of these shifts is unsure by about that much, and those from the blank were mostly more negative than the measured ones. This layer's mean shift is negative from the blank and positive from the stack with no layer, so the calculation doesn't show which way it moves a threshold.", "threshold_shift_of_all_cells_V": {"mean": -0.257, "standard_error": 0.068, "cells": 128, "mean_from_the_stack_with_no_layer": 0.008}, "r2SCAN": {"vacuum_step_hafnia_less_silica_eV": -0.977, "slab_gap_eV": 3.079, "highest_filled_state_shares": {"Si": 0.0, "O": 0.95, "Hf": 0.05, "Tb": 0.0, "Ti": 0.0}, "lowest_empty_state_shares": {"Si": 0.0, "O": 0.2, "Hf": 0.04, "Tb": 0.01, "Ti": 0.75}, "threshold_shift_V": -0.639, "largest_force_left_eV_per_angstrom": 0.404, "dopants": {"Tb": {"effective_coordination_number": 5.24, "oxygen_bond_angstrom": 2.277, "share_of_its_oxygens_on_Si": 0.39, "share_of_its_oxygens_on_Hf": 0.64}, "Ti": {"effective_coordination_number": 4.96, "oxygen_bond_angstrom": 1.932, "share_of_its_oxygens_on_Si": 0.0, "share_of_its_oxygens_on_Hf": 0.8}}, "Si_O_Si_bridges": 43, "oxygens_on_one_Si": 10, "O_O_bonds": 0}, "structure_from_the_learned_potentials": {"cell_angstrom": [10.5, 10.5, 29.0], "elements": "Si O Si O O O O O O Si O O O O Si Si O Si O Si O O O O Si O Si Si O O Si O O Si Si Si O O O Si O Si O O O Si Si Si Si O O O O O O O O O O O Si Si O O Si O O Si O O O O Hf O O O O O O O O O O O Hf Hf Hf O Hf O O O O O Hf Hf O O Hf O Hf O O O Hf O O O O Hf Hf O O Hf O O O O Hf Hf O O Hf Hf O O Hf O O Hf O O O Hf Hf O O O Hf O Hf O Hf O O O O O Tb O O Tb O O Tb Tb O Tb Tb O O Ti O O Ti", "tags": "111010101100101011100001100001100000100110101101111001101110001000011100111121222112111212221112212122221211222122212111211211122111122112212222111111111111111111111", "positions_angstrom": [[6.76, 9.072, 10.823], [0.038, 0.892, 10.332], [2.537, 8.684, 11.657], [9.895, 1.526, 6.151], [4.954, 5.148, 11.691], [2.95, 8.216, 5.429], [1.464, 9.857, 11.926], [3.954, 6.67, 8.854], [7.514, 2.704, 14.978], [0.255, 0.472, 11.917], [7.539, 0.433, 5.383], [5.524, 9.154, 5.354], [1.861, 7.179, 11.785], [8.316, 4.594, 7.795], [3.939, 8.521, 14.401], [4.426, 3.384, 8.677], [1.459, 4.624, 11.95], [7.216, 4.788, 8.964], [1.983, 2.548, 10.439], [0.412, 2.685, 6.694], [1.203, 8.597, 7.34], [1.874, 0.763, 8.319], [1.94, 2.366, 6.278], [7.765, 6.28, 9.479], [8.886, 7.034, 10.383], [10.326, 4.081, 6.129], [7.068, 9.426, 5.824], [8.041, 10.284, 8.424], [0.317, 2.795, 8.323], [5.688, 8.347, 9.867], [1.869, 2.989, 12.021], [9.375, 7.399, 7.375], [2.1, 6.208, 6.924], [9.219, 7.242, 5.757], [4.06, 9.236, 6.084], [2.875, 1.327, 7.129], [7.687, 5.461, 16.389], [3.12, 4.274, 8.349], [8.546, 5.795, 5.432], [7.055, 3.827, 13.92], [6.244, 9.725, 12.158], [1.636, 7.568, 6.151], [7.963, 8.009, 11.346], [5.764, 4.244, 8.324], [7.166, 4.019, 10.39], [5.773, 3.817, 11.247], [8.265, 1.59, 6.26], [4.272, 8.237, 9.118], [1.032, 5.954, 11.077], [4.74, 2.986, 10.248], [7.579, 10.161, 9.932], [0.289, 7.352, 5.224], [3.415, 0.221, 6.085], [9.912, 6.082, 11.237], [3.152, 8.837, 10.152], [9.588, 9.929, 8.088], [8.307, 4.784, 13.592], [6.294, 3.117, 12.63], [9.503, 10.432, 12.727], [7.849, 1.303, 7.838], [10.303, 8.498, 8.138], [2.657, 5.803, 8.398], [1.476, 5.892, 9.52], [7.112, 9.356, 7.456], [8.732, 4.411, 6.251], [4.313, 8.902, 7.635], [8.168, 8.371, 5.223], [1.035, 1.741, 9.36], [0.832, 1.861, 12.652], [10.044, 7.984, 9.665], [4.19, 2.051, 7.774], [7.878, 3.098, 5.758], [4.172, 4.613, 18.378], [5.934, 3.518, 18.091], [0.655, 8.43, 19.758], [4.157, 5.859, 20.043], [0.701, 4.22, 23.776], [8.318, 10.19, 15.577], [4.202, 4.221, 23.776], [0.702, 9.47, 23.777], [9.454, 1.811, 21.767], [0.537, 2.509, 16.212], [0.976, 5.125, 15.897], [7.702, 9.469, 23.776], [0.652, 9.89, 18.399], [5.903, 6.287, 15.954], [5.976, 7.366, 19.638], [4.204, 9.469, 23.776], [2.376, 7.167, 19.648], [5.953, 9.786, 21.957], [5.951, 1.813, 21.767], [9.454, 9.786, 21.956], [2.272, 8.304, 17.785], [5.444, 7.96, 14.819], [0.693, 4.036, 17.628], [2.452, 8.319, 23.347], [4.199, 7.029, 23.714], [6.259, 8.654, 17.998], [9.453, 3.07, 23.349], [9.666, 5.649, 18.178], [4.203, 5.654, 22.246], [7.705, 4.22, 23.777], [7.705, 7.028, 23.717], [4.204, 1.779, 23.723], [9.552, 7.09, 19.622], [2.452, 4.538, 21.958], [0.379, 7.59, 15.69], [9.139, 3.201, 17.816], [9.454, 4.534, 21.954], [5.953, 3.069, 23.35], [9.454, 8.318, 23.348], [7.679, 0.632, 20.153], [0.703, 7.028, 23.721], [4.204, 0.407, 22.251], [2.447, 7.065, 21.763], [4.18, 8.339, 19.679], [0.704, 1.779, 23.722], [4.187, 0.662, 19.984], [7.713, 4.667, 18.342], [2.093, 6.744, 16.356], [2.454, 1.817, 21.768], [7.716, 3.187, 19.894], [9.392, 2.047, 19.665], [2.453, 3.071, 23.351], [0.735, 0.626, 20.052], [3.512, 9.768, 15.369], [2.511, 1.987, 19.569], [5.954, 4.537, 21.958], [5.954, 7.062, 21.765], [5.952, 2.06, 19.619], [7.712, 5.937, 20.006], [0.7, 6.0, 20.235], [0.683, 3.085, 19.494], [7.704, 0.404, 22.249], [0.702, 5.656, 22.247], [9.29, 0.547, 18.248], [2.212, 5.698, 18.197], [7.703, 1.778, 23.719], [0.704, 0.406, 22.25], [0.406, 10.196, 16.271], [7.705, 5.653, 22.247], [9.456, 7.062, 21.765], [5.953, 8.319, 23.346], [2.454, 9.79, 21.959], [9.297, 8.566, 17.876], [3.026, 7.14, 14.582], [6.22, 0.653, 18.155], [8.501, 7.758, 14.83], [3.805, 5.099, 13.417], [4.159, 3.17, 19.876], [4.054, 5.618, 16.404], [9.422, 5.803, 15.072], [5.796, 4.854, 14.502], [3.686, 8.804, 12.804], [4.326, 9.818, 18.124], [2.027, 1.024, 15.798], [2.684, 3.198, 17.798], [8.974, 1.693, 16.142], [7.789, 9.428, 13.565], [2.356, 0.566, 17.957], [5.9, 6.038, 18.093], [7.645, 9.854, 18.676], [3.068, 3.087, 13.089], [7.773, 8.504, 19.946], [9.528, 8.821, 16.038]]}, "structure_after_r2SCAN": {"cell_angstrom": [10.5, 10.5, 29.0], "elements": "Si O Si O O O O O O Si O O O O Si Si O Si O Si O O O O Si O Si Si O O Si O O Si Si Si O O O Si O Si O O O Si Si Si Si O O O O O O O O O O O Si Si O O Si O O Si O O O O Hf O O O O O O O O O O O Hf Hf Hf O Hf O O O O O Hf Hf O O Hf O Hf O O O Hf O O O O Hf Hf O O Hf O O O O Hf Hf O O Hf Hf O O Hf O O Hf O O O Hf Hf O O O Hf O Hf O Hf O O O O O Tb O O Tb O O Tb Tb O Tb Tb O O Ti O O Ti", "tags": "111010101100101011100001100001100000100110101101111001101110001000011100111121222112111212221112212122221211222122212111211211122111122112212222111111111111111111111", "positions_angstrom": [[6.708, 9.132, 10.806], [0.011, 0.838, 10.32], [2.476, 8.67, 11.492], [9.895, 1.526, 6.151], [5.237, 4.964, 11.539], [2.95, 8.216, 5.429], [1.482, 9.873, 11.922], [3.954, 6.67, 8.854], [7.673, 1.956, 14.562], [0.235, 0.446, 11.912], [7.539, 0.433, 5.383], [5.524, 9.154, 5.354], [1.743, 7.22, 11.68], [8.316, 4.594, 7.795], [4.411, 8.24, 13.796], [4.426, 3.384, 8.677], [1.342, 4.579, 11.948], [7.232, 4.72, 8.959], [1.952, 2.533, 10.415], [0.412, 2.685, 6.694], [1.203, 8.597, 7.34], [1.874, 0.763, 8.319], [1.94, 2.366, 6.278], [7.734, 6.2, 9.55], [8.845, 7.025, 10.393], [10.326, 4.081, 6.129], [7.068, 9.426, 5.824], [8.041, 10.284, 8.424], [0.317, 2.795, 8.323], [5.592, 8.419, 9.899], [1.826, 2.957, 11.993], [9.375, 7.399, 7.375], [2.1, 6.208, 6.924], [9.219, 7.242, 5.757], [4.06, 9.236, 6.084], [2.875, 1.327, 7.129], [8.362, 5.252, 15.695], [3.12, 4.274, 8.349], [8.546, 5.795, 5.432], [7.382, 3.239, 13.626], [6.25, 9.826, 12.136], [1.636, 7.568, 6.151], [7.902, 8.028, 11.3], [5.764, 4.244, 8.324], [7.303, 3.769, 10.249], [5.917, 3.574, 11.099], [8.265, 1.59, 6.26], [4.214, 8.249, 9.095], [1.009, 5.931, 11.044], [4.775, 2.836, 10.174], [7.578, 10.175, 9.924], [0.289, 7.352, 5.224], [3.415, 0.221, 6.085], [9.875, 6.085, 11.298], [2.953, 8.838, 9.944], [9.588, 9.929, 8.088], [8.779, 3.904, 13.164], [6.329, 2.747, 12.421], [9.574, 10.411, 12.89], [7.849, 1.303, 7.838], [10.303, 8.498, 8.138], [2.657, 5.803, 8.398], [1.44, 5.836, 9.493], [7.112, 9.356, 7.456], [8.732, 4.411, 6.251], [4.313, 8.902, 7.635], [8.168, 8.371, 5.223], [1.006, 1.715, 9.352], [0.756, 1.861, 12.603], [10.012, 7.951, 9.661], [4.19, 2.051, 7.774], [7.878, 3.098, 5.758], [4.738, 4.135, 17.557], [6.48, 2.984, 17.277], [1.239, 8.003, 19.035], [4.691, 5.388, 19.213], [1.258, 3.766, 22.925], [8.566, 9.639, 15.576], [4.76, 3.766, 22.925], [1.259, 9.015, 22.926], [10.011, 1.357, 20.916], [1.071, 2.142, 15.466], [1.491, 4.766, 15.096], [8.26, 9.014, 22.925], [1.218, 9.437, 17.621], [6.623, 6.215, 15.461], [6.551, 6.91, 18.794], [4.761, 9.014, 22.926], [2.931, 6.701, 18.848], [6.51, 9.332, 21.106], [6.508, 1.359, 20.916], [10.011, 9.331, 21.105], [2.754, 7.887, 17.017], [5.973, 7.698, 13.994], [1.202, 3.643, 16.836], [3.009, 7.864, 22.496], [4.756, 6.574, 22.863], [6.693, 7.932, 16.84], [10.011, 2.615, 22.498], [10.25, 5.127, 17.44], [4.76, 5.2, 21.395], [8.262, 3.765, 22.926], [8.262, 6.573, 22.866], [4.761, 1.325, 22.873], [10.133, 6.648, 18.782], [3.01, 4.084, 21.107], [0.946, 7.209, 14.722], [9.651, 2.707, 16.971], [10.011, 4.079, 21.103], [6.51, 2.614, 22.499], [10.011, 7.864, 22.497], [8.229, 0.2, 19.243], [1.26, 6.573, 22.87], [4.761, -0.048, 21.4], [3.004, 6.61, 20.912], [4.766, 7.857, 18.82], [1.261, 1.324, 22.872], [4.744, 0.209, 19.15], [8.276, 4.175, 17.55], [2.582, 6.374, 15.636], [3.012, 1.362, 20.918], [8.263, 2.745, 19.096], [9.934, 1.592, 18.828], [3.01, 2.616, 22.5], [1.307, 0.187, 19.253], [4.155, 9.398, 14.915], [3.065, 1.528, 18.747], [6.511, 4.082, 21.108], [6.511, 6.608, 20.914], [6.501, 1.56, 18.784], [8.3, 5.5, 19.194], [1.271, 5.544, 19.398], [1.271, 2.625, 18.627], [8.261, -0.05, 21.398], [1.26, 5.201, 21.396], [9.927, 0.088, 17.463], [2.738, 5.217, 17.398], [8.26, 1.323, 22.868], [1.262, -0.048, 21.399], [0.916, 9.878, 15.39], [8.262, 5.199, 21.396], [10.013, 6.607, 20.914], [6.51, 7.865, 22.496], [3.011, 9.336, 21.109], [10.172, 8.001, 17.019], [3.561, 6.826, 13.911], [6.691, 0.08, 17.315], [8.922, 7.44, 14.163], [4.351, 4.667, 13.426], [4.687, 2.723, 19.048], [4.618, 5.499, 15.74], [9.945, 5.443, 14.098], [6.394, 4.456, 14.254], [3.803, 8.778, 12.386], [4.809, 9.32, 17.225], [2.713, 0.921, 15.085], [3.31, 2.711, 16.818], [9.601, 1.171, 15.233], [7.717, 9.196, 13.554], [2.884, 0.13, 17.175], [6.496, 5.441, 17.39], [8.191, 9.489, 17.544], [3.095, 2.867, 12.976], [8.285, 8.066, 18.806], [10.21, 8.412, 15.231]]}, "notes_on_the_results": {"known_limit": "Where our DFT code holds a lanthanide's 4f shell in the core, it uses pslibrary's PAW files with an added f projector. That projector was set by agreement with VASP, so a repeat in VASP isn't wholly independent. "}, "run_times": ["melt and quench of 2 cells with the learned potential PET-MAD, 64 runs (165 atoms): 2,053 to 5,616 s each on 4 vCPUs (AMD EPYC, Intel Xeon).", "r²SCAN relaxation in our DFT code, 128 runs (165 atoms): 130 to 933 s each on 16 vCPUs (AMD EPYC, Intel Xeon).", "HSE06 single point in our DFT code, 4 runs (165 atoms): 661 to 766 s each on 16 vCPUs (AMD EPYC)."]}